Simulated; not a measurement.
{"formula": "Zr4Co4Si7", "space_group": "I4/mmm", "property": "pair of antisites", "of": {"defect": "Co and Si on each other's sites", "charge": 0}, "method": {"name": "r²SCAN supercell, relaxed in a fixed cell", "program": "dft", "known_error": "It wasn't checked against measurement; in our tests larger cells changed it by up to 0.52 eV, and may change it by more where the two atoms aren't neighbours or leave their sites."}, "notes": ["Two nearby atoms of unlike elements, from among Co, Si and Zr, were exchanged in a supercell of 60 atoms that repeats every 9.4 Å, and all atoms were relaxed in the fixed cell.", "An element's sites are numbered in the order in which the structure lists them.", "The remaining notes are on the crystal's structure and ground state.", "r²SCAN puts the magnetic metals Cr, Fe and Co too low in energy beside many of their compounds, so one that has been made can seem unstable, most of all where that element is among its competing phases."], "values": {"energy_to_exchange_two_nearby_atoms_eV": 1.85}, "structure": {"cell": {"a": 12.879, "c": 5.041}, "sites": [["Zr", "8h", 0.3621, 0.3621, 0], ["Zr", "8i", 0.1976, 0, 0], ["Co", "16k", 0.1473, 0.6473, 0.25], ["Si", "4e", 0, 0, 0.249], ["Si", "8h", 0.2116, 0.2116, 0], ["Si", "8i", 0.4082, 0, 0], ["Si", "8j", 0.1952, 0.5, 0]], "relaxed_in": "r²SCAN", "starting_structure": "a calculated one from the Materials Project"}, "ground_state": {"method": "r²SCAN", "program": "dft", "energy_above_hull_meV_per_atom": 10, "magnetic_order": "none"}, "notes_on_the_results": {"notes": ["The cheapest pair is Co–Si3 (2.39 Å), whose exchange takes 1.85 eV.", "The mean distance to the atoms that were nearest to each site goes from 2.41 to 2.44 Å with Si on Co's site (3 Co and 5 Si, which end at 2.23 to 2.56 Å) and from 2.38 to 2.51 Å with Co on Si3's site (2 Si and 3 Co, which end at 2.23 to 2.87 Å). Those atoms are each site's nearest before the swap, and needn't be so afterwards. The distances that shorten by 0.4 Å or more, to under 3.6 Å, are 2 Co–Si from 3.02 to 2.49 Å. One Co atom moves by 0.6 Å.", "A learned potential (PET-OMat) gave DFT its first guesses, and found no other low minimum by pushing the atoms around this pair, leaving aside any in which it goes back. Also relaxed: Co–Si4 (2.36 Å), 0.44 eV higher. That comparison is only on the relaxation's coarser k-points. Further pairs were relaxed only with that potential, which puts Co–Si2 (2.36 Å), Si3–Zr2 (2.71 Å), Co–Si1 (4.92 Å) and 12 more higher, though it can misrank them."]}, "run_times": {"this_property": ["The learned potential PET-OMat, relaxations of a supercell with an antisite pair (60 atoms, 17 defect positions): 64 s on 16 vCPUs (AMD EPYC).", "r²SCAN relaxation in a fixed cell, 3 runs (60 atoms, 18 k-points): from 41 s to 53 s (both of those: 5 steps) on 16 vCPUs (AMD EPYC), summing to 2.4 min.", "r²SCAN single point, 6 runs: from 39 s (30 atoms, 360 k-points) to 3.8 min (60 atoms, 180 k-points) on 16 vCPUs (AMD EPYC), summing to 12 min.", "r²SCAN single point (30 atoms, 36 k-points): 24 s on 4 vCPUs (AMD EPYC).", "Together these used 4.1 vCPU-hours.", "Its runs, timed or not, include those on the perfect crystal."]}}